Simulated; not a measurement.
{"formula": "Tl3U2PuSe6", "space_group": "C2/m", "property": "effective masses", "method": {"name": "r²SCAN+rVV10 without spin–orbit coupling or phonons, as the bare bands' conductivity masses, averaged over each edge's carriers at 300 K", "program": "The DFT code and BoltzTraP2 26.3.1", "known_error": "Our tests don't cover masses that fail their checks, or that are from a gap under 0.1 eV."}, "notes": ["In reality an actinide's 5f bands are much changed by spin–orbit coupling and by correlation, which are left out, so the figures for any edge that is made of them are only a rough guide.", "The remaining notes are on the crystal's structure and ground state.", "A partly filled 5f shell has several states in r²SCAN, and a calculation can end in one that is up to 0.1 eV per atom above the lowest, with another gap and another ranking of the magnetic orders.", "The ground state's moments on uranium and plutonium are the spins alone, without the orbital moments that spin–orbit coupling brings. The real moments on uranium and plutonium, and their order, may be quite different, or they may vanish.", "r²SCAN puts the filled 5f levels of uranium and plutonium too high and the empty ones too low, so the real gap may be much wider than r²SCAN's.", "r²SCAN+rVV10 can choose the wrong magnetic order, or give one to a crystal that really has none."], "caution": "Some of these results are doubtful; see the notes after them.", "values": {"electron_mass_mₑ": null, "hole_mass_mₑ": null}, "structure": {"cell": {"a": 7.325, "b": 12.675, "c": 8.107, "beta": 107.61}, "sites": [["Tl", "2a", 0, 0, 0], ["Tl", "4g", 0, 0.3335, 0], ["U", "4h", 0, 0.1666, 0.5], ["Pu", "2d", 0, 0.5, 0.5], ["Se", "4i", 0.2348, 0, 0.7107], ["Se", "8j", 0.2372, 0.3326, 0.7116]], "relaxed_in": "r²SCAN+rVV10", "starting_structure": "a calculated one from the Alexandria database"}, "ground_state": {"method": "r²SCAN+rVV10", "program": "dft", "energy_above_hull_meV_per_atom": 3, "magnetic_order": "ferromagnetic", "kind_of_order_is_decided_in_this_method": false}, "notes_on_the_results": {"notes": ["Carrier masses, by BoltzTraP2 on the DFT code's bands in r²SCAN+rVV10 without spin–orbit coupling, whose gap is 0.08 eV. They are averaged over the carriers in all of a band edge's valleys at 300 K, with one relaxation time. Below, k is in the reciprocal axes of the conventional cell. The figures in these notes are only a guide, and aren't given as values.", "Electrons, whose edge lies at a point near k = (0.42, 0.5, −0.45): 0.79 mₑ along b, 8.02 at 7° from [101] and 29.8 along [10−1], with a harmonic mean of 2.10. Their density-of-states mass, that of one band with both spins which would hold as many carriers as all their valleys do, is 4.38 mₑ. At the edge's own wavevector, the next band of its spin lies 0.18 eV higher. Among the states within 0.1 eV of the edge, that vertical distance falls to about 0.06 eV. The other spin's edge lies about 0.81 eV higher.", "Holes, whose edge lies at a point near k = (0.36, 0.94, −0.11): 0.44 mₑ at 2° from a, 1.72 along b and 7.00 at 2° from the normal to the ab plane, with a harmonic mean of 1.00. Their density-of-states mass, that of one band with both spins which would hold as many carriers as all their valleys do, is 2.64 mₑ. At the edge's own wavevector, the next band of its spin lies 0.17 eV lower. Among the states within 0.1 eV of the edge, that vertical distance falls to about 0.06 eV. The other spin's edge lies about 1.29 eV lower.", "With a gap under 0.1 eV the masses are unsure, since a slight error in the levels could close it, or change a light mass greatly.", "The remaining notes are on the crystal's structure and ground state.", "The magnetic order is undecided, since the states that were compared may fill their orbitals differently."]}, "run_times": {"this_property": ["r²SCAN+rVV10 single point with band energies, 7 runs (12 atoms, 294 k-points, spin-polarised): from 7.7 min (bands at 55 k-points) to 12 min (bands at 320 k-points) on 32 vCPUs (Intel Xeon), summing to 76 min.", "BoltzTraP2, band interpolation and Boltzmann transport (12 atoms, 8 bands, 719 irreducible k-points): 20 s on 4 vCPUs (AMD EPYC).", "Together these used 41 vCPU-hours."]}}